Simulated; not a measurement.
{"formula": "HgMnCl4", "space_group": "R-3m", "property": "effective masses", "method": {"name": "r²SCAN+U+rVV10 without spin–orbit coupling or phonons, as the bare bands' conductivity masses, averaged over each edge's carriers at 300 K", "program": "The DFT code and BoltzTraP2 26.3.1"}, "notes": ["A carrier's mass is the harmonic mean over directions.", "The distance to the next band is the least at one k-point, among the states within 0.1 eV of the edge.", "A density-of-states mass is that of one band with both spins which would hold as many carriers.", "Spin–orbit coupling splits a degenerate valence top, and can make the holes' density-of-states mass lighter.", "The moments are held in their order, which a real crystal may have lost at 300 K. Another order, even of nearly the same energy, can halve or double a heavy mass.", "Values are capped at 50 mₑ. A heavier mass is only rough, and the interpolation's noise can make it far too light.", "These masses can depend strongly on the U, and with the same U two codes differed by a quarter in one of our tests. Real carriers in such a crystal may hop as small polarons, which are left out.", "The remaining notes are on the crystal's structure and ground state.", "In our tests on five chlorides and bromides, the gap in r²SCAN with a U was up to 1.5 eV too narrow.", "r²SCAN+U+rVV10 can choose the wrong magnetic order, or give one to a crystal that really has none."], "caution": "Some of these results are doubtful; see the notes after them.", "structure": {"cell": {"a": 3.787, "c": 35.011}, "sites": [["Hg", "3a", 0, 0, 0], ["Mn", "3b", 0, 0, 0.5], ["Cl", "6c", 0, 0, 0.2051], ["Cl", "6c", 0, 0, 0.377]], "relaxed_in": "r²SCAN+U+rVV10 (U = 1.7 eV on Mn)", "starting_structure": "a calculated one, made by putting other elements into a structure from the Materials Project or the Crystallography Open Database and relaxing it with the learned potential PET-OMat"}, "values": {"electron_mass_mₑ": 0.65, "electron_masses_by_direction_mₑ": {"in the ab plane": 0.54, "along c": 1.1}, "electron_density_of_states_mass_mₑ": 0.45, "effective_density_of_conduction_states_at_300_K_per_cm3": 7.5e+18, "conduction_bottom_at": "Γ", "distance_to_the_next_conduction_band_of_its_spin_eV": 1.74, "distance_to_the_conduction_bottom_of_the_other_spin_eV": 0.04, "hole_mass_mₑ": 3.1, "hole_masses_by_direction_mₑ": {"in the ab plane": 2.1, "along c": "over 50"}, "hole_density_of_states_mass_mₑ": 4.1, "effective_density_of_valence_states_at_300_K_per_cm3": 2e+20, "valence_top_at": "Γ", "distance_to_the_next_valence_band_of_its_spin_eV": 0.0, "distance_to_the_valence_top_of_the_other_spin_eV": 0.42}, "ground_state": {"method": "r²SCAN+U+rVV10", "program": "dft", "energy_above_hull_meV_per_atom": 22, "magnetic_order": "ferromagnetic", "kind_of_order_is_decided_in_this_method": false}, "notes_on_the_results": {"notes": ["Holes, whose edge lies at Γ: 2.10 mₑ in the ab plane and 120 along c, with a harmonic mean of 3.13. Their density-of-states mass, that of one band with both spins which would hold as many carriers as all their valleys do, is 4.05 mₑ. Two bands of one spin meet at the edge, to within 5 meV. The other spin's edge lies about 0.42 eV lower.", "The remaining notes are on the crystal's structure and ground state.", "The magnetic order is undecided, since the lowest states are too close to rank with confidence."], "on_the_method": {"known_error": "We have no test on magnets or on bands as narrow as its holes', whose masses depend strongly on the functional and the U, and whose real carriers often hop as small polarons."}}, "run_times": {"this_property": ["r²SCAN+U+rVV10 single point with band energies, 5 runs (6 atoms, 338 k-points, spin-polarised): from 8 s (bands at 218 k-points) to 25 s (bands at 320 k-points) on 16 vCPUs, summing to 79 s.", "BoltzTraP2, band interpolation and Boltzmann transport (6 atoms, 8 bands, 386 irreducible k-points): 8 s on 4 vCPUs (Intel Xeon).", "Together these used 22 vCPU-minutes."]}}